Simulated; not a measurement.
{"formula": "ZnAl10O16", "space_group": "R3m", "property": "Bader charges", "method": {"name": "r²SCAN, with Bader's analysis of the density", "program": "our DFT code", "known_error": "In our tests on over 100 crystals, our DFT code's and VASP's mean charges of an element differed by 0.01 e in the median, and by about 0.3 e at most, in perchlorates, where our DFT code's match a calculation with all the electrons."}, "notes": ["Sites are numbered by element in the order of the structure's list, and are given only where an element's atoms differ by 0.05 e or more.", "A Bader charge is not an oxidation state: in a salt it's usually smaller, and in an alloy it also counts how the atoms share the space.", "Our own script averages the atoms' charges, and gives any maximum of the density on a bond between two like atoms of a non-metal or metalloid to those atoms.", "The remaining notes are on the crystal's structure and ground state.", "The gap in r²SCAN is typically 20 to 30% too narrow, by our tests."], "values": {"mean_charges_e": {"Zn": 1.33, "Al": 2.58, "O": -1.7}, "charges_of_unlike_sites_e": {"O1": -1.74, "O2": -1.75, "O3": -1.73, "O4": -1.64, "O5": -1.73, "O6": -1.7, "O7": -1.71, "O8": -1.62}, "mean_basin_volumes_Å3": {"Zn": 9.8, "Al": 3.3, "O": 13.0}}, "structure": {"cell": {"a": 5.656, "c": 27.116}, "sites": [["Zn", "3a", 0, 0, 0.0002], ["Al", "3a", 0, 0, 0.1185], ["Al", "3a", 0, 0, 0.3118], ["Al", "3a", 0, 0, 0.5001], ["Al", "3a", 0, 0, 0.6213], ["Al", "9b", 0.1615, 0.8385, 0.8895], ["Al", "9b", 0.1686, 0.8314, 0.3968], ["O", "3a", 0, 0, 0.1874], ["O", "3a", 0, 0, 0.4344], ["O", "3a", 0, 0, 0.6878], ["O", "3a", 0, 0, 0.9273], ["O", "9b", 0.1542, 0.8458, 0.2676], ["O", "9b", 0.165, 0.835, 0.7629], ["O", "9b", 0.166, 0.834, 0.5237], ["O", "9b", 0.1875, 0.8125, 0.0217]], "relaxed_in": "r²SCAN", "starting_structure": "a calculated one from the Materials Project"}, "ground_state": {"method": "r²SCAN", "program": "our DFT code", "energy_above_hull_meV_per_atom": 29, "magnetic_order": "none"}, "run_times": {"this_property": ["Our DFT code, r²SCAN single point with Bader charges (27 atoms, 196 k-points): 11 s on 16 vCPUs (AMD EPYC)."]}}